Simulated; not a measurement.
{"formula": "CaAg2RhF8", "space_group": "P2/m", "property": "Bader charges", "method": {"name": "r²SCAN, with Bader's analysis of the density", "program": "our DFT code", "known_error": "In our tests on over 100 crystals, our DFT code's and VASP's mean charges of an element differed by 0.01 e in the median, and by about 0.3 e at most, in perchlorates, where our DFT code's match a calculation with all the electrons."}, "notes": ["Sites are numbered by element in the order of the structure's list, and are given only where an element's atoms differ by 0.05 e or more.", "A Bader charge is not an oxidation state: in a salt it's usually smaller, and in an alloy it also counts how the atoms share the space.", "Our own script averages the atoms' charges, and gives any maximum of the density on a bond between two like atoms of a non-metal or metalloid to those atoms.", "Electrons between the atoms, as in an electride, count as an atom's unless the density has a maximum there.", "The remaining notes are on the crystal's structure and ground state.", "Without a U, r²SCAN can turn an insulating oxide or halide with moments into a metal.", "r²SCAN can give a metal moments that are too large, or that the real one lacks, and can choose the wrong order."], "caution": "The crystal's structure or ground state is in some doubt; see the notes after the results.", "values": {"mean_charges_e": {"Ag": 1.01, "Ca": 1.71, "Rh": 1.76, "F": -0.68}, "charges_of_unlike_sites_e": {"F1": -0.75, "F2": -0.62, "F3": -0.69}, "mean_basin_volumes_Å3": {"Ag": 17.5, "Ca": 12.2, "Rh": 11.7, "F": 13.5}}, "structure": {"cell": {"a": 4.453, "b": 6.952, "c": 5.452, "beta": 96.82}, "sites": [["Ag", "2i", 0, 0.2568, 0], ["Ca", "1g", 0.5, 0, 0.5], ["Rh", "1h", 0.5, 0.5, 0.5], ["F", "2m", 0.063, 0, 0.2524], ["F", "2n", 0.1187, 0.5, 0.2815], ["F", "4o", 0.4026, 0.2826, 0.7121]], "relaxed_in": "r²SCAN", "starting_structure": "a calculated one from the Alexandria database"}, "ground_state": {"method": "r²SCAN", "program": "our DFT code", "energy_above_hull_meV_per_atom": 42, "magnetic_order": "ferromagnetic", "kind_of_order_is_decided_in_this_method": false}, "notes_on_the_results": {"notes": ["The remaining notes are on the crystal's structure and ground state.", "The magnetic order is undecided, since the lowest states are too close to rank with confidence.", "The ground state's Fermi level lies about 0.4 eV below a gap of about 1.9 eV, with 1 hole between them for every 12 atoms."]}, "run_times": {"this_property": ["Our DFT code, r²SCAN single point with Bader charges (12 atoms, 576 k-points, spin-polarised): 54 s on 16 vCPUs (AMD EPYC)."]}}